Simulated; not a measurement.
{"formula": "TiZnGaAl", "space_group": "Pmmm", "property": "orbital make-up of the electronic states", "method": {"name": "r²SCAN, with Löwdin's projections of the states", "program": "our DFT code", "known_error": "In our tests on 61 crystals, our DFT code and VASP agreed within 0.05 eV on a centre and 1 point on a share nine times in ten, but another choice of orbitals often changes a share by 10 to 60% of itself, and typically moves a centre by 0.1 eV, or by 0.3 for an early metal's d and 0.7 for a metal's p."}, "notes": ["Our DFT code projects the states on free atoms' orbitals, made orthogonal by Löwdin's method, and our own script averages over energy, so counts and shares are approximate.", "A shell's centre is the mean energy of the middle 80% of its filled states, over all its element's atoms, and its marks are the means around their 10% and 90% points. Its count includes its share of the bonds, so a formally empty shell has one too.", "In our tests against measurement (in arXiv:1505.05245 and arXiv:2007.11150), r²SCAN put the d states of Zn and Cd 1.6 to 3.2 eV too high.", "Energies are from the Fermi level, and states are counted down to −17 eV. A shell may have gaps between its marks, so its centre is a mean and needn't be a level. Weight in a distant band can pull a mark far out, and the centre too.", "Densities of states are of both spins, and are converged to about 5%, except beside narrow peaks and in dips. Those at the Fermi level are averaged over about 0.1 eV, so beside a steep edge they take in its tail.", "The rest of the states lies in shells that aren't named, such as most elements' outer s, or in no orbital, as between the atoms. Most metals' empty p shells aren't projected on, so their neighbours' counts and shares take in part of that weight."], "values": {"filled_shells": {"Ti 3d": {"electrons_per_atom": 3.2, "centre_eV": -1.91, "lower_mark_eV": -5.2, "upper_mark_eV": -0.4}, "Zn 3d": {"electrons_per_atom": 9.9, "centre_eV": -7.9, "lower_mark_eV": -8.2, "upper_mark_eV": -7.5}, "Ga 4s": {"electrons_per_atom": 1.1, "centre_eV": -7.29, "lower_mark_eV": -10.2, "upper_mark_eV": -3.3}, "Ga 4p": {"electrons_per_atom": 2.6, "centre_eV": -3.94, "lower_mark_eV": -8.2, "upper_mark_eV": -1.3}, "Al 3p": {"electrons_per_atom": 2.4, "centre_eV": -4.15, "lower_mark_eV": -8.9, "upper_mark_eV": -1.3}}, "states_at_the_fermi_level_per_eV_per_atom": 0.28, "mean_states_per_eV_per_atom_in_ranges_from_the_fermi_level": {"−1.5 to 0 eV": 0.38, "−0.3 to 0 eV": 0.31, "0 to 0.3 eV": 0.24, "0 to 1.5 eV": 0.57}, "shares_at_the_fermi_level_percent": {"Ti 3d": 68, "Ga 4p": 10, "Al 3p": 10, "Zn 3d": 1, "Ga 4s": 1, "the rest": 11}, "states_at_the_fermi_level_per_eV_per_atom_of_its_element": {"Ti 3d": 0.76, "Zn 3d": 0.011, "Ga 4s": 0.009, "Ga 4p": 0.12, "Al 3p": 0.11}}, "structure": {"cell": {"a": 3.865, "b": 3.907, "c": 3.944}, "sites": [["Ti", "1a", 0, 0, 0], ["Zn", "1g", 0, 0.5, 0.5], ["Ga", "1f", 0.5, 0.5, 0], ["Al", "1d", 0.5, 0, 0.5]], "relaxed_in": "r²SCAN", "starting_structure": "a calculated one from the Alexandria database"}, "ground_state": {"method": "r²SCAN", "program": "our DFT code", "energy_above_hull_meV_per_atom": 0, "magnetic_order": "none"}, "notes_on_the_results": {"notes": ["Within 1.5 eV of the Fermi level the density of states, per eV and atom and averaged over about 0.1 eV, is highest (1.43) at the upper end of that range. Within 1.5 eV of the Fermi level it is lowest (0.22) at +0.25 eV."]}, "run_times": {"this_property": ["Our DFT code, r²SCAN single point with density of states (4 atoms, 9×9×9 k-mesh, 17×17×17 k-mesh for the density of states): 33 s on 4 vCPUs (AMD EPYC)."]}}